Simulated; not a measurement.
{"formula": "Rb2PaSi3O9", "space_group": "P6_3/m", "property": "orbital make-up of the electronic states", "method": {"name": "r²SCAN, with Löwdin's projections of the states", "program": "our DFT code", "known_error": "In our tests on 61 crystals, our DFT code and VASP agreed within 0.05 eV on a centre and 1 point on a share nine times in ten, but another choice of orbitals often changes a share by 10 to 60% of itself, and typically moves a centre by 0.1 eV, or by 0.3 for an early metal's d and 0.7 for a metal's p."}, "notes": ["Our DFT code projects the states on free atoms' orbitals, made orthogonal by Löwdin's method, and our own script averages over energy, so counts and shares are approximate.", "A shell's centre is the mean energy of the middle 80% of its filled states, over all its element's atoms, and its marks are the means around their 10% and 90% points. Its count includes its share of the bonds, so a formally empty shell has one too.", "Energies are from the valence-band top, and states are counted down to −12 eV, or −17 for Rb 4p. A shell may have gaps between its marks, so its centre is a mean and needn't be a level. Weight in a distant band can pull a mark far out, and the centre too.", "In reality the 5f states of Pa are much changed by spin–orbit coupling and by correlation, which are left out, so their figures are only a rough guide.", "The shares of the highest filled and the lowest empty state are means over any states that are degenerate with them. Those within 0.3 eV can differ, since a flatter band nearby can outweigh that state.", "The d shell of Pa is wide enough to take in part of the neighbours' states, so its weight in the filled states can be too high.", "These states are calculated without spin–orbit coupling, which would split Rb 4p.", "The remaining notes are on the crystal's structure and ground state.", "Few compounds of Pa have been made, so a missing competing phase is likelier than usual.", "A partly filled 5f shell has several states in r²SCAN, and a calculation can end in one that is up to 0.1 eV per atom above the lowest, with another gap and another ranking of the magnetic orders.", "r²SCAN puts the filled 5f levels of protactinium too high and the empty ones too low, so the real gap may be much wider than r²SCAN's, as it was by 1.5 to 2 eV in our tests of three dioxides.", "With spin–orbit coupling a gap in r²SCAN is usually too narrow, so it needn't be nearer the real one than the gap without.", "r²SCAN can choose the wrong magnetic order, or give one to a crystal that really has none."], "caution": "Some of these results are doubtful; see the notes after them.", "structure": {"cell": {"a": 7.261, "c": 10.598}, "sites": [["Rb", "4f", "1/3", "2/3", 0.0567], ["Pa", "2b", 0, 0, 0], ["Si", "6h", 0.3986, 0.1323, 0.25], ["O", "6h", 0.4918, 0.3911, 0.25], ["O", "12i", 0.0293, 0.7584, 0.6216]], "relaxed_in": "r²SCAN", "starting_structure": "a guess, made by putting other elements into another crystal's structure, and relaxing or resizing it with learned potentials"}, "values": {"filled_shells": {"Rb 4p": {"electrons_per_atom": 6.0, "centre_eV": -12.97, "lower_mark_eV": -13.2, "upper_mark_eV": -12.9}, "Pa 6d": {"electrons_per_atom": 1.4, "centre_eV": -6.89, "lower_mark_eV": -8.8, "upper_mark_eV": -5.3}, "Pa 5f": {"electrons_per_atom": 1.8, "centre_eV": -2.29, "lower_mark_eV": -6.8, "upper_mark_eV": 0.0}, "Si 3p": {"electrons_per_atom": 0.9, "centre_eV": -8.1, "lower_mark_eV": -10.5, "upper_mark_eV": -5.7}, "O 2p": {"electrons_per_atom": 5.0, "centre_eV": -6.34, "lower_mark_eV": -9.5, "upper_mark_eV": -4.6}}, "shares_within_0.3_eV_of_the_valence_band_top_percent": {"Pa 5f": 100}, "shares_within_0.3_eV_of_the_conduction_band_bottom_percent": {"Pa 5f": 4, "O 2p": 1, "Si 3p": 1, "the rest": 94}, "shares_of_the_highest_filled_state_percent": {"Pa 5f": 100}, "shares_of_the_lowest_empty_state_percent": {"the rest": 99}}, "ground_state": {"method": "r²SCAN", "program": "our DFT code", "energy_above_hull_meV_per_atom": 0, "magnetic_order": "antiferromagnetic", "kind_of_order_is_decided_in_this_method": false}, "notes_on_the_results": {"notes": ["What a shell has below the lowest energy that is counted, as in the 2s bands of N, O and F, is left out, so its count can be short. That limit may run through a band here, so the marks and centres of Si 3p may depend on it.", "The highest energy at which Rb 4p holds most of the states is −12.85 eV, and the next band begins 1.20 eV above that.", "The rest of the states lies in shells that aren't named, such as most elements' outer s, or in no orbital, as between the atoms. At the conduction-band bottom it is so large that the named shells are a poor description. Most metals' empty p shells aren't projected on, so their neighbours' counts and shares take in part of that weight.", "The remaining notes are on the crystal's structure and ground state.", "The ground state's moments on protactinium are the spins alone, without the orbital moments that spin–orbit coupling brings. The real moments on protactinium, and their order, may be quite different, or they may vanish.", "The magnetic order is undecided, since the lowest states are too close to rank with confidence."]}, "run_times": {"this_property": ["Our DFT code, r²SCAN single point with density of states (30 atoms, 48 k-points, 486-point k-mesh for the density of states, spin-polarised): 2.0 min on 16 vCPUs (Intel Xeon)."]}}